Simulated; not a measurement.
{"subject": "Diffusion of one Nb adatom on monolayer 1T-PtSe₂", "series": ["Adatoms on monolayer 1T-PtSe₂, in which the adatom changes", "Nb adatoms on free-standing monolayers, in which the monolayer changes"], "substrate": "The cell has Pt₁₆Se₃₂ and one adatom, in 14.74 × 14.74 Å at 60°, and is 18.2 Å high. The sheet is free-standing, with no atom held, and its unstrained r²SCAN+rVV10 lattice constant is 3.684 Å. The clean slab was relaxed in each semilocal method, also from one random shake, which found nothing lower by over 0.02 eV.", "method": {"r²SCAN+rVV10": "Plane-wave PAW in the DFT code, with a cutoff of 570 eV (the middle of a smooth one), 2 × 2 k-points centred on Γ, Gaussian smearing of 0.01 eV extrapolated to zero, and a dipole correction. Spin is collinear, with a free moment. Each site and saddle is converged to 0.03 eV/Å on DFT's own forces, and each saddle's DFT curvature along its path is negative or nearly zero, unless a doubt says otherwise. Forces had an SCF tolerance of 1e-6 eV an atom, which is looser than the default. Each energy had the default, and the program's search for lower electronic states.", "rev-vdW-DF2": "Converged in the same way at its own lattice constant (+0.9%), with a cutoff of 420 eV. Its points began at r²SCAN+rVV10's, and it had no search of its own for other sites or paths.", "PBEsol": "Converged in the same way at its own lattice constant (+0.4%), with a cutoff of 420 eV. Its points began at r²SCAN+rVV10's, and it had no search of its own for other sites or paths.", "HSE06+D3(BJ)": "Single points on r²SCAN+rVV10's structures, at 420 eV, with the search for lower electronic states. D3 has its published weights, under which its coefficients can jump along a path, so the barriers are HSE06's without it. Only each route's highest saddle was repeated.", "search": "The learned potential PET-MAD-S v1.6.0 and then PET-OMat-S v1.0.0, corrected to this case's 55 r²SCAN+rVV10 points, proposed the structures. From 8 unlike places it found 3 sites and traced 9 paths between sites. Exchange with the surface's atoms isn't covered. Every energy here is DFT's, but which sites a saddle joins, and the stability of each point in other directions, rest on that corrected potential.", "left_out": "The energies have no zero-point or thermal part, and no spin–orbit coupling. The cell is neutral, and the surface has no defects but those named."}, "known_errors": ["Against 87 measured barriers on flat faces, mostly of metals, r²SCAN+rVV10's median error is 26% (0.08 eV), more often too high than too low, which misses our mark of 20%. Between cases that share an adatom or a substrate and differ by over 0.1 eV, it has the right order in 169 of 186 pairs, with a mean error of 47% of the mean difference. The measurements have errors too, and those of different laboratories sometimes differ severalfold. Only 9 of them aren't on metals (Ge(001), Si(001), TiO2(110), graphene), and there the median error is 31% (0.09 eV), or 26% in PBEsol.", "Against 26 measured adsorption energies of metal atoms, nearly all on metals, r²SCAN+rVV10's median error is 26% (0.53 eV; always guessing the measured median gives 15%), and it binds too strongly in 21. That misses our mark of 10%.", "A harder search from other starts, begun on another potential, was made for 10 random cases of this sort. It changed 1 of 8 barriers by over 0.03 eV (+0.03 eV), and 1 more had a value in only one of the searches. Rearranged structures are only met by chance, and it met one over 0.1 eV below the usual search's lowest in none of those cases. In one its lowest site was 0.4 eV (15%) higher.", "In 5 random cases on sheets, a wider cell changed barriers by a mean of 0.01 eV (2% of their mean size) and at most 0.02 eV, and adsorption energies by a mean of 0.03 eV (1% of their mean size) and at most 0.08 eV. In 1 case the larger cell gave no barrier."], "meanings": "An adsorption energy is from the clean slab and the free atom, and is negative where the atom binds. A barrier for hopping is the highest saddle on the lowest route that was found from the adatom's lowest site to a copy of it, less that site's energy. A structure counts as rearranged, and not as a site, if an atom of the slab has left its place, or if the adatom lies over 2 Å below where it would touch the slab from above (by covalent radii).", "doubts": ["Some of these results are doubtful; see the notes after them."], "energies_eV": {"adsorption energy": {"r²SCAN+rVV10": -4.237, "rev-vdW-DF2": -4.887, "PBEsol": -5.173, "HSE06+D3(BJ)": -4.435}, "adsorption energy in the rearranged structure": {"r²SCAN+rVV10": -5.998}}, "not_found": ["r²SCAN+rVV10 has no barrier for hopping in the easiest direction, as the paths that were tried lead down into a rearranged structure."], "agreement_between_methods": ["The adsorption energy spans 0.936 eV among these 4 methods, or 20% of their mean size.", "They agree on the sign of each energy that more than one of them gives."], "sites_and_saddles_in_r²SCAN+rVV10": {"lowest site": {"nearest_neighbours_A": "1 Se at 2.50, 2 Se at 2.53, 1 Se at 2.58, 2 Pt at 2.72, 1 Pt at 2.75", "height_over_the_clean_slab's_outermost_atom_A": 0.25, "most_displaced_atom_of_the_slab": "Se, by 0.87 Å", "adatom's_Bader_charge_e": 1.54, "adatom's_Hirshfeld_moment_muB": 0.69, "cell's_moment_muB": 1.0, "highest_filled_and_lowest_empty_level_at_the_sampled_k_points_from_the_vacuum_eV": {"r²SCAN+rVV10": [-4.98, -4.62], "HSE06+D3(BJ)": [-5.23, -4.35]}, "atoms_around_the_adatom_A": "Nb 0.00 0.00 0.00; Se 0.00 2.49 -0.20; Se -1.83 -1.71 0.33; Se 1.83 -1.71 0.33; Se 0.00 -0.08 -2.57; Pt -1.82 1.27 -1.58; Pt 1.82 1.27 -1.58; Pt 0.00 -2.44 -1.28"}, "other site 1": {"energy_over_the_lowest_site_eV": 0.669, "nearest_neighbours_A": "1 Se at 2.45, 2 Se at 2.57, 1 Pt at 2.64", "height_over_the_clean_slab's_outermost_atom_A": 1.12, "most_displaced_atom_of_the_slab": "Se, by 0.74 Å", "adatom's_Bader_charge_e": 1.18, "adatom's_Hirshfeld_moment_muB": 1.97, "cell's_moment_muB": 3.0, "highest_filled_and_lowest_empty_level_at_the_sampled_k_points_from_the_vacuum_eV": {"r²SCAN+rVV10": [-4.33, -4.23]}, "atoms_around_the_adatom_A": "Nb 0.00 0.00 0.00; Se 0.00 -2.37 -0.64; Se 1.83 1.43 -1.10; Se -1.83 1.43 -1.10; Pt 0.00 0.52 -2.59; Se 1.78 -0.80 -3.66; Se -1.78 -0.80 -3.66; Pt -1.83 -2.92 -2.31; Pt 1.84 -2.92 -2.31"}, "other site 2": {"energy_over_the_lowest_site_eV": 1.273, "place": "the site above Pt", "nearest_neighbours_A": "2 Se at 2.42, 1 Se at 2.43, 1 Pt at 2.87", "height_over_the_clean_slab's_outermost_atom_A": 1.36, "most_displaced_atom_of_the_slab": "Pt, by 0.19 Å", "adatom's_Bader_charge_e": 1.13, "adatom's_Hirshfeld_moment_muB": 0.18, "cell's_moment_muB": 0.5, "atoms_around_the_adatom_A": "Nb 0.00 0.00 0.00; Se 0.01 -2.07 -1.26; Se -1.79 1.04 -1.26; Se 1.79 1.03 -1.28; Pt 0.00 0.00 -2.87; Se -3.71 -2.14 -1.36; Se 3.71 -2.14 -1.37; Se 0.00 4.29 -1.37"}, "rearranged structure": {"energy_over_the_lowest_site_eV": -1.761, "nearest_neighbours_A": "1 Se at 2.29, 2 Pt at 2.48, 1 Pt at 2.49", "height_over_the_clean_slab's_outermost_atom_A": -0.23, "most_displaced_atom_of_the_slab": "Se, by 2.06 Å, with its neighbours 1 Nb at 2.29 Å", "adatom's_Bader_charge_e": 1.68, "adatom's_Hirshfeld_moment_muB": 0.13, "cell's_moment_muB": 1.0, "atoms_around_the_adatom_A": "Nb 0.00 0.00 0.00; Se -0.03 0.03 2.29; Pt -0.01 2.23 -1.10; Pt -1.93 -1.10 -1.10; Pt 1.93 -1.11 -1.10; Se 0.00 -2.10 -2.38; Se 1.82 1.06 -2.38; Se -1.84 1.06 -2.39; Se -1.89 -3.21 0.22; Se 1.88 -3.21 0.22; Se 3.72 -0.02 0.22; Se 1.83 3.24 0.22; Se -3.73 -0.02 0.22; Se -1.85 3.24 0.21"}}, "clean_surface": {"band_edges_on_a_Γ_centred_3x3_mesh_from_the_vacuum_eV": {"r²SCAN+rVV10": [-5.95, -4.36], "HSE06+D3(BJ)": [-6.08, -4.12]}, "the_same_at_the_k_points_of_the_adatom's_runs,_which_can_miss_the_edges": {"r²SCAN+rVV10": [-5.95, -4.35], "HSE06+D3(BJ)": [-6.08, -4.12]}}, "free_atom": {"moment_muB": {"r²SCAN+rVV10": 5.0, "rev-vdW-DF2": 5.0, "PBEsol": 5.0, "HSE06+D3(BJ)": 5.0}, "has_fractional_occupations_in": ["rev-vdW-DF2", "PBEsol"]}, "notes_on_the_results": {"doubts": ["The search met a structure in which the atom has gone beneath the surface, or displaced or reacted with its atoms, and which is 1.76 eV lower in r²SCAN+rVV10. So any barriers are those of a metastable adatom, and the barrier to that structure, which wasn't calculated, may be lower.", "In r²SCAN+rVV10 the other site 2 and rearranged structure have partly filled or nearly touching levels, so the energy and moment there may depend on the cell and the k-mesh, and no polaron was sought."]}, "run_times": ["r²SCAN+rVV10 scan of a sheet's lattice constant in the DFT code (3 atoms): 21 s on 8 vCPUs (AMD EPYC).", "r²SCAN+rVV10 relaxation of a clean slab (48 atoms): 189 s on 16 vCPUs (AMD EPYC).", "search for sites and paths on the learned potential PET-MAD-S v1.6.0 (49 atoms): 312 s on 8 vCPUs (Intel Xeon).", "r²SCAN+rVV10 single points that steer the search in the DFT code, 4 runs (49 atoms): 16 to 30 s each on one H100.", "search for sites and paths on the learned potential PET-OMat-S v1.0.0, corrected to the DFT points so far, 4 runs (49 atoms): 232 to 3,363 s each on 8 vCPUs (AMD EPYC, Intel Xeon).", "r²SCAN+rVV10 points that settle a minimum, and its search for lower states, in the DFT code, 5 runs (49 atoms): 43 to 128 s each on one H100.", "r²SCAN+rVV10 points that settle a saddle, and its search for lower states, in the DFT code, 2 runs (49 atoms): 69 to 104 s each on one H100.", "r²SCAN+rVV10 single point of a clean slab, with the search for lower states, in the DFT code (48 atoms): 529 s on 16 vCPUs (Intel Xeon).", "r²SCAN+rVV10 states of a free atom in the DFT code (1 atoms): 95 s on 8 vCPUs (AMD EPYC).", "r²SCAN+rVV10 single point of a clean slab, for its band edges, in the DFT code (48 atoms): 19 s on 32 vCPUs (Intel Xeon).", "rev-vdW-DF2 scan of a sheet's lattice constant in the DFT code (3 atoms): 20 s on 8 vCPUs (AMD EPYC).", "rev-vdW-DF2 relaxation of a clean slab, 2 runs (48 atoms): 35 to 145 s each on 16 vCPUs (Intel Xeon, Intel Xeon Platinum 8488C).", "rev-vdW-DF2 single point of a clean slab, with the search for lower states, in the DFT code (48 atoms): 95 s on 16 vCPUs (Intel Xeon).", "rev-vdW-DF2 states of a free atom in the DFT code (1 atoms): 267 s on 8 vCPUs (AMD EPYC).", "rev-vdW-DF2 points that settle a minimum, and its search for lower states, in the DFT code (49 atoms): 26 s on one H100.", "PBEsol scan of a sheet's lattice constant in the DFT code (3 atoms): 13 s on 8 vCPUs (AMD EPYC).", "PBEsol relaxation of a clean slab, 2 runs (48 atoms): 21 to 378 s each on 16 vCPUs (AMD EPYC, Intel Xeon).", "PBEsol single point of a clean slab, with the search for lower states, in the DFT code (48 atoms): 104 s on 16 vCPUs (Intel Xeon).", "PBEsol states of a free atom in the DFT code (1 atoms): 28 s on 8 vCPUs (AMD EPYC).", "PBEsol points that settle a minimum, and its search for lower states, in the DFT code (49 atoms): 41 s on one H100.", "HSE06+D3(BJ) single point of a clean slab, with the search for lower states, in the DFT code (48 atoms): 36 s on one H100.", "HSE06+D3(BJ) states of a free atom in the DFT code (1 atoms): 329 s on 8 vCPUs (AMD EPYC 9755).", "HSE06+D3(BJ) single point of a clean slab, for its band edges, in the DFT code (48 atoms): 9 s on one H100.", "HSE06+D3(BJ) single points, with the search for lower states, in the DFT code (49 atoms): 61 s on one H100."]}